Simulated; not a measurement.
{"material": "monolayer GaSe on Ni(110)", "family": "contacts to monolayer semiconductors", "design": {"channel": "GaSe", "contact": "Ni", "face": "(110)"}, "method": "r²SCAN+rVV10 with PAW at 420 eV and 0.1 eV of Gaussian smearing relaxes one sheet on a slab at least 6.5 Å thick, from a structure that the learned potential PET-MAD has chosen and relaxed. A metal's values are the mean of two thicknesses. The free sheet's band edges are HSE06's, with spin–orbit shifts from r²SCAN in VASP.", "check_against_measurements": {"summary": "Against published spectra of 18 monolayers on clean conductors (such as those of Bruix et al.), hole barriers were 0.20 eV off (root mean square, and 0.64 at worst), and the change from one channel to another 0.13 eV off, while three monolayer transistors' electron barriers (Xing et al. and Liu et al.) were 0.16 to 0.63 eV under the calculated ones. The change from one contact to another is much less sure: in those spectra it was 0.23 eV off, no better than predicting no change (0.20), and in devices, mostly of thicker flakes that were calculated as one sheet, it was 0.34 eV off against 0.42, a gain that rests on one laboratory's series, with only 5 of 14 large calculated changes measured at half their size or more. One more measured contact gave no result, as its relaxation didn't settle. A later comparison, with one spectrum each of MoSSe, WSSe, PtTe₂, phosphorene, arsenene and PbI₂ (such as that of Sakano et al.), was worse: their hole barriers were 0.38 eV off (0.73 for phosphorene), and a change of channel 0.41 eV, against 0.73 for predicting none. Beyond those, only the dichalcogenides of Mo and W, PtSe₂, InSe and GaSe were compared. The other properties, the metallic compounds and most of the other contacts weren't.", "properties": {"electron barrier": {"bar": "missed, with an error of 0.23 eV in a change of contact in spectra, against 0.20 for predicting no change, though it met the bar in devices and, over all the spectra, for a change of channel", "least_change_taken_as_resolved": "0.45 eV"}, "hole barrier": {"bar": "missed, with an error of 0.23 eV in a change of contact in spectra, against 0.20 for predicting no change, though it met the bar in devices and, over all the spectra, for a change of channel", "least_change_taken_as_resolved": "0.45 eV"}}, "failed": {"a barrier's change between two contacts, against spectra": "an error in a change of 0.23 eV, against a bar of 0.40 and 0.20 for predicting no change, though it beat that against devices"}}, "no_result": "The electrons did not reach self-consistency.", "run_times": ["starting structure from the learned potential PET-MAD, 2 runs (138 to 152 atoms): 79 to 199 s each on 16 vCPUs (Intel Xeon).", "r²SCAN+rVV10 relaxation in our DFT code, 2 runs (138 to 152 atoms): 3,161 to 4,097 s each on 60 vCPUs (AMD EPYC).", "r²SCAN+rVV10 single point in our DFT code, 2 runs (138 to 152 atoms): 2,054 to 3,709 s each on 60 vCPUs (AMD EPYC).", "r²SCAN+rVV10 single points on the whole and its two parts in our DFT code, with no result: 4,921 s on 60 vCPUs (AMD EPYC).", "r²SCAN+rVV10 single points on the whole and its two parts in our DFT code (152 atoms): 4,895 s on 60 vCPUs (AMD EPYC)."]}